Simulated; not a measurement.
{"material": "amorphous SiO₂/largely crystalline HfO₂ with an oxide layer of 50% Dy and 50% Sm", "family": "dipole layers between amorphous silica and largely crystalline hafnia", "design": {"dopant": "Dy", "codopant": "Sm", "share": 50}, "added_cations_1e14_per_cm2": {"Dy": 3.63, "Sm": 3.63}, "method": "Learned potentials made this structure. NEP89 quenched the two films, and PET-MAD relaxed them, and then, with every mass set to 25 u, melted the middle of the stack at 5000 K, held it at 3200 K for 4.5 ps, cooled it to 1400 K in 9 ps and then to 100 K, and relaxed it. r²SCAN in our DFT code at 500 eV (PAW, Γ point, dipole correction) then relaxed it for up to 12 steps, towards 0.12 eV/Å. Atoms tagged 0 stayed where the potentials put them, and those tagged 2 moved as one body. The undoped stacks' and crystalline oxides' values were calculated beforehand in our DFT code, with the same PAW files. A threshold shift is the vacuum step of a blank, which is the same stack with a layer of HfO₂, less this stack's. The learned potential is poor for open 4f shells, so it melted Y in place of Dy, and only the DFT relaxation tells the two apart. There Dy is trivalent, with its 4f electrons held in the core, so their levels are left out of the gap. The learned potential is poor for open 4f shells, so it melted Y in place of Sm, and only the DFT relaxation tells the two apart. There Sm is trivalent, with its 4f electrons held in the core, so their levels are left out of the gap.", "check_against_measurements": "This method missed its check: for six elements, differences between mean shifts were 0.32 V off, where 0.25 was allowed and predicting no change gives 0.44. That supports a large change's direction, and not its size. The other quantities are unchecked. Measured with Dy alone, in other stacks: about −0.25 V from a 1 nm cap, of which an unknown share reached the interface (Van Elshocht et al., Journal of Vacuum Science and Technology B 27, 209, 2009). No measured shift was compared for Sm.", "limits": "There is no silicon channel, gate metal or fixed charge, and the layer was put at the interface by hand. The potentials have no explicit long-range electrostatics. PET-MAD's energies favour large dipoles more than r²SCAN's do, so it probably exaggerates differences between layers. The slab's free faces can set its gap. The melt's height is fixed by an assumed volume for each oxide, which the added thickness mostly repeats.", "note": "This is one small glass. Its step scatters from glass to glass by 0.6 to 1.2 V, depending on the layer, so only the mean of many is a prediction. A state's shares are as our DFT code divides it among the atoms, and another division would give other shares.", "caution": "Some of these results are doubtful; see the notes after them.", "zero_of_the_shifts": "The blank only adds HfO₂ to HfO₂, which should shift nothing, yet its vacuum step lies 0.26 ± 0.05 V from that of the stack with no layer, for an unknown cause. So the zero of these shifts is unsure by about that much, and those from the blank were mostly more negative than the measured ones.", "threshold_shift_of_all_cells_V": {"mean": -0.524, "standard_error": 0.077, "cells": 128, "mean_from_the_stack_with_no_layer": -0.259}, "r2SCAN": {"vacuum_step_hafnia_less_silica_eV": -2.426, "slab_gap_eV": 3.277, "highest_filled_state_shares": {"O": 0.95, "Si": 0.03, "Hf": 0.0, "Sm": 0.0, "Dy": 0.02}, "lowest_empty_state_shares": {"O": 0.39, "Si": 0.0, "Hf": 0.61, "Sm": 0.0, "Dy": 0.0}, "threshold_shift_V": 0.837, "largest_force_left_eV_per_angstrom": 0.598, "dopants": {"Dy": {"effective_coordination_number": 5.02, "oxygen_bond_angstrom": 2.251, "share_of_its_oxygens_on_Si": 0.5, "share_of_its_oxygens_on_Hf": 0.55}, "Sm": {"effective_coordination_number": 5.03, "oxygen_bond_angstrom": 2.308, "share_of_its_oxygens_on_Si": 0.48, "share_of_its_oxygens_on_Hf": 0.62}}, "Si_O_Si_bridges": 40, "oxygens_on_one_Si": 16, "O_O_bonds": 0}, "structure_from_the_learned_potentials": {"cell_angstrom": [10.5, 10.5, 29.0], "elements": "O Si O O Si O O O O O O O Si Si O O Si Si O O Si O O O O O O Si Si O Si Si O Si Si Si O Si O O O Si Si O O O O O Si Si O O Si Si O O O O O O Si O O O O Si O O O O Si O O O O Hf O O Hf O O O O O O O Hf O O O O O O Hf O O O O Hf O O O Hf Hf O O Hf Hf O O O O O O O O Hf O Hf O Hf Hf O Hf O Hf O Hf O Hf Hf O Hf O O Hf O Hf Hf O O Hf O Hf Sm O Sm O Dy O O O Dy Dy Dy O O O O O O Sm Sm O", "tags": "11101010001001110000010010011111101100010101111100010010000101001011001012222211221111222121212211221211112221111112122212222121211121212221121111111111111111111111", "positions_angstrom": [[1.034, 4.061, 11.97], [2.056, 9.17, 12.044], [6.974, 4.542, 11.193], [10.174, 3.996, 5.124], [2.369, 2.571, 15.619], [6.128, 1.006, 5.601], [7.876, 1.629, 9.694], [4.032, 7.667, 8.225], [0.287, 7.834, 7.439], [8.171, 8.088, 7.789], [3.914, 3.062, 15.636], [9.475, 1.37, 5.515], [5.433, 10.312, 6.496], [3.452, 4.394, 9.463], [9.798, 8.586, 9.787], [6.602, 7.516, 16.727], [9.619, 8.668, 8.189], [2.504, 10.096, 6.757], [2.319, 4.42, 5.502], [2.261, 8.677, 5.955], [0.765, 8.012, 5.895], [6.882, 6.846, 9.86], [1.303, 0.606, 6.384], [10.314, 9.224, 5.284], [8.548, 7.816, 12.064], [5.412, 8.695, 6.178], [7.575, 3.194, 5.425], [0.643, 4.073, 13.559], [5.434, 10.359, 11.108], [4.833, 5.148, 9.805], [7.694, 9.019, 12.831], [8.85, 2.769, 15.027], [10.307, 4.088, 9.672], [4.936, 7.294, 6.921], [5.999, 5.762, 10.756], [0.777, 4.952, 10.629], [6.409, 2.52, 7.728], [6.594, 1.3, 8.789], [6.242, 6.45, 7.368], [3.263, 3.014, 10.246], [8.523, 5.543, 8.347], [9.91, 7.784, 11.162], [10.264, 0.127, 6.168], [5.575, 1.254, 10.194], [10.404, 6.272, 11.008], [4.535, 0.259, 12.341], [8.794, 9.565, 13.899], [6.528, 8.564, 13.885], [9.132, 2.937, 5.832], [0.816, 5.0, 5.756], [6.099, 10.469, 7.979], [2.551, 8.469, 10.62], [6.217, 2.586, 6.103], [9.75, 4.507, 8.221], [2.166, 5.344, 9.925], [9.269, 3.171, 7.436], [0.504, 5.069, 7.354], [4.152, 6.164, 6.044], [0.719, 6.55, 5.191], [4.83, 9.314, 10.038], [3.755, 4.588, 6.275], [9.796, 3.166, 13.73], [2.544, 9.824, 8.349], [3.454, 4.271, 7.838], [0.499, 8.497, 12.162], [7.463, 6.754, 8.361], [5.292, 6.564, 11.948], [7.361, 2.605, 14.327], [3.888, 0.28, 6.355], [4.923, 3.544, 5.776], [3.471, 8.802, 9.297], [9.679, 10.195, 7.631], [1.68, 0.959, 19.036], [2.705, 2.432, 21.856], [10.479, 2.424, 22.051], [4.109, 7.674, 22.346], [2.737, 0.675, 23.807], [7.989, 0.676, 23.808], [7.597, 5.831, 16.16], [9.259, 1.382, 15.743], [10.473, 5.92, 22.056], [7.983, 4.175, 23.822], [1.561, 3.968, 19.458], [8.807, 5.973, 17.971], [8.868, 9.47, 17.782], [3.965, 4.261, 20.238], [9.356, 4.171, 22.347], [2.733, 4.172, 23.817], [0.298, 0.669, 23.866], [0.543, 5.566, 14.134], [2.696, 5.918, 21.859], [8.797, 7.695, 20.063], [7.946, 5.918, 21.861], [7.873, 5.799, 19.766], [7.956, 2.434, 21.861], [10.48, 9.419, 22.048], [3.938, 0.58, 20.226], [5.783, 0.09, 16.481], [1.447, 2.423, 23.439], [7.986, 7.672, 23.812], [6.265, 4.305, 16.787], [5.544, 7.678, 23.876], [4.92, 7.627, 17.882], [5.233, 4.314, 18.475], [4.122, 7.698, 15.981], [9.246, 4.267, 20.205], [4.109, 4.175, 22.346], [6.698, 2.426, 23.444], [5.226, 9.423, 22.055], [5.074, 3.049, 12.915], [9.165, 0.586, 20.29], [8.895, 4.133, 15.965], [0.962, 6.332, 18.416], [6.837, 3.882, 19.585], [1.89, 0.244, 12.044], [0.294, 7.672, 23.871], [5.631, 3.581, 14.704], [5.549, 0.675, 23.869], [9.361, 7.67, 22.344], [5.542, 4.175, 23.875], [7.943, 9.561, 19.638], [4.115, 0.677, 22.343], [2.734, 7.672, 23.814], [6.693, 5.924, 23.447], [5.23, 2.427, 22.054], [2.812, 2.421, 19.732], [5.222, 5.926, 22.06], [2.491, 9.56, 19.683], [2.703, 9.422, 21.858], [2.533, 5.8, 19.631], [10.211, 7.789, 17.714], [0.849, 8.625, 16.156], [1.446, 9.419, 23.439], [3.448, 7.688, 20.02], [7.955, 9.422, 21.859], [8.258, 2.396, 19.748], [0.292, 4.17, 23.873], [9.366, 0.671, 22.341], [6.696, 9.424, 23.441], [9.545, 2.367, 18.288], [6.968, 9.975, 11.689], [1.442, 5.919, 23.443], [6.243, 5.512, 14.565], [5.2, 0.44, 18.296], [10.446, 4.302, 17.913], [3.8, 5.796, 18.072], [3.17, 2.027, 12.104], [6.08, 6.24, 19.024], [4.897, 7.196, 13.863], [4.365, 2.401, 18.377], [1.317, 3.104, 16.719], [2.678, 8.535, 13.478], [7.071, 2.548, 11.592], [0.202, 0.817, 17.315], [7.552, 9.454, 15.827], [6.064, 9.089, 18.991], [3.633, 9.468, 17.968], [2.181, 0.949, 15.796], [1.887, 3.085, 14.096], [0.789, 8.998, 18.896], [9.051, 7.309, 15.792], [2.883, 9.388, 15.653], [0.026, 7.699, 14.273], [6.923, 0.979, 19.159]]}, "structure_after_r2SCAN": {"cell_angstrom": [10.5, 10.5, 29.0], "elements": "O Si O O Si O O O O O O O Si Si O O Si Si O O Si O O O O O O Si Si O Si Si O Si Si Si O Si O O O Si Si O O O O O Si Si O O Si Si O O O O O O Si O O O O Si O O O O Si O O O O Hf O O Hf O O O O O O O Hf O O O O O O Hf O O O O Hf O O O Hf Hf O O Hf Hf O O O O O O O O Hf O Hf O Hf Hf O Hf O Hf O Hf O Hf Hf O Hf O O Hf O Hf Hf O O Hf O Hf Sm O Sm O Dy O O O Dy Dy Dy O O O O O O Sm Sm O", "tags": "11101010001001110000010010011111101100010101111100010010000101001011001012222211221111222121212211221211112221111112122212222121211121212221121111111111111111111111", "positions_angstrom": [[1.207, 4.126, 11.936], [2.036, 9.034, 11.909], [7.159, 4.649, 11.207], [10.174, 3.996, 5.124], [2.246, 2.375, 15.517], [6.128, 1.006, 5.601], [7.904, 1.618, 9.645], [4.032, 7.667, 8.225], [0.287, 7.834, 7.439], [8.171, 8.088, 7.789], [3.81, 2.44, 15.016], [9.475, 1.37, 5.515], [5.433, 10.312, 6.496], [3.52, 4.301, 9.431], [9.782, 8.588, 9.776], [6.226, 7.191, 16.352], [9.619, 8.668, 8.189], [2.504, 10.096, 6.757], [2.319, 4.42, 5.502], [2.261, 8.677, 5.955], [0.765, 8.012, 5.895], [6.84, 6.852, 9.836], [1.303, 0.606, 6.384], [10.314, 9.224, 5.284], [8.555, 7.714, 12.007], [5.412, 8.695, 6.178], [7.575, 3.194, 5.425], [0.489, 4.087, 13.403], [5.411, 10.375, 11.124], [5.018, 4.819, 9.737], [7.557, 8.858, 12.688], [8.815, 2.66, 14.569], [10.386, 4.118, 9.659], [4.936, 7.294, 6.921], [6.036, 5.673, 10.674], [0.904, 4.984, 10.564], [6.409, 2.52, 7.728], [6.594, 1.3, 8.789], [6.242, 6.45, 7.368], [3.16, 2.898, 10.106], [8.523, 5.543, 8.347], [9.913, 7.754, 11.108], [10.264, 0.127, 6.168], [5.592, 1.253, 10.201], [10.522, 6.289, 10.98], [4.642, 0.288, 12.457], [8.515, 9.448, 13.859], [6.334, 8.263, 13.609], [9.132, 2.937, 5.832], [0.816, 5.0, 5.756], [6.099, 10.469, 7.979], [2.428, 8.339, 10.482], [6.217, 2.586, 6.103], [9.75, 4.507, 8.221], [2.33, 5.351, 9.938], [9.269, 3.171, 7.436], [0.504, 5.069, 7.354], [4.152, 6.164, 6.044], [0.719, 6.55, 5.191], [4.689, 9.36, 10.102], [3.755, 4.588, 6.275], [9.593, 3.236, 13.219], [2.544, 9.824, 8.349], [3.454, 4.271, 7.838], [0.434, 8.566, 12.089], [7.463, 6.754, 8.361], [5.084, 6.433, 11.706], [7.315, 2.314, 13.974], [3.888, 0.28, 6.355], [4.923, 3.544, 5.776], [3.429, 8.777, 9.264], [9.679, 10.195, 7.631], [1.335, 0.695, 18.639], [2.405, 2.225, 21.388], [10.179, 2.217, 21.582], [3.809, 7.466, 21.878], [2.437, 0.468, 23.339], [7.689, 0.469, 23.339], [7.384, 5.621, 15.788], [9.514, 1.429, 15.263], [10.173, 5.713, 21.587], [7.683, 3.968, 23.353], [1.17, 3.843, 19.342], [8.537, 5.716, 17.596], [8.558, 9.3, 17.414], [3.672, 4.025, 19.766], [9.056, 3.964, 21.878], [2.433, 3.965, 23.348], [-0.002, 0.462, 23.397], [0.383, 5.509, 14.102], [2.396, 5.711, 21.39], [8.529, 7.484, 19.569], [7.646, 5.711, 21.392], [7.564, 5.552, 19.33], [7.656, 2.227, 21.392], [10.18, 9.212, 21.579], [3.646, 0.425, 19.759], [5.263, -0.228, 16.02], [1.147, 2.216, 22.97], [7.686, 7.464, 23.343], [6.056, 4.002, 16.416], [5.244, 7.471, 23.408], [4.518, 7.398, 17.537], [4.961, 4.101, 18.07], [3.773, 7.532, 15.695], [8.946, 4.034, 19.754], [3.809, 3.968, 21.877], [6.398, 2.219, 22.975], [4.925, 9.216, 21.586], [5.132, 3.085, 12.556], [8.86, 0.377, 19.845], [8.722, 3.996, 15.529], [0.723, 6.131, 17.998], [6.556, 3.661, 19.163], [2.015, 0.108, 12.061], [-0.006, 7.465, 23.402], [5.582, 3.25, 14.417], [5.249, 0.468, 23.4], [9.061, 7.462, 21.875], [5.242, 3.968, 23.406], [7.622, 9.368, 19.228], [3.815, 0.469, 21.874], [2.434, 7.464, 23.345], [6.393, 5.717, 22.978], [4.93, 2.22, 21.585], [2.421, 2.279, 19.121], [4.922, 5.719, 21.591], [2.176, 9.371, 19.272], [2.403, 9.215, 21.389], [2.246, 5.588, 19.228], [9.889, 7.576, 17.51], [0.516, 8.638, 16.074], [1.146, 9.212, 22.97], [3.225, 7.475, 19.572], [7.655, 9.215, 21.39], [8.004, 2.175, 19.268], [-0.008, 3.963, 23.404], [9.066, 0.464, 21.872], [6.396, 9.216, 22.972], [9.288, 2.083, 17.832], [6.927, 9.834, 11.55], [1.142, 5.712, 22.974], [6.072, 5.215, 14.245], [4.879, 0.242, 17.943], [10.266, 4.037, 17.473], [3.501, 5.552, 17.644], [3.115, 2.057, 12.074], [5.767, 6.012, 18.643], [4.689, 6.874, 13.654], [4.142, 2.18, 17.915], [1.833, 3.048, 16.948], [2.73, 8.283, 13.216], [7.164, 2.611, 11.472], [-0.085, 0.321, 16.902], [7.163, 9.057, 15.601], [5.773, 8.886, 18.549], [3.318, 9.295, 17.594], [1.782, 0.817, 15.629], [1.523, 3.085, 14.204], [0.426, 8.723, 18.758], [8.721, 7.167, 15.546], [3.241, 9.614, 15.111], [-0.108, 7.707, 14.17], [6.658, 0.764, 18.649]]}, "notes_on_the_results": {"known_limit": "Where our DFT code holds a lanthanide's 4f shell in the core, it uses pslibrary's PAW files with an added f projector. That projector was set by agreement with VASP, so a repeat in VASP isn't wholly independent. "}, "run_times": ["melt and quench of 2 cells with the learned potential PET-MAD, 64 runs (164 atoms): 3,714 to 6,602 s each on 4 vCPUs (AMD EPYC).", "r²SCAN relaxation in our DFT code, 128 runs (164 atoms): 125 to 1,239 s each on 16 vCPUs (AMD EPYC, Intel Xeon).", "HSE06 single point in our DFT code, 4 runs (164 atoms): 522 to 854 s each on 16 vCPUs (AMD EPYC, Intel Xeon)."]}